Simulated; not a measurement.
{"formula": "V2O3F3", "space_group": "P1", "property": "magnetic ground state among collinear orders", "method": {"name": "r²SCAN+U (U = 1 eV on V)", "program": "dft", "known_error": "On oxides and halides with a U in our tests, it told rightly whether a magnet has a net moment or is an antiferromagnet in 158 of 184, missed measured ordered moments by 0.3 μB on average, and gave an order to 10 of 11 that really have none. Its competing phases and elements may have used any of our builds. Put on one zero, their energies agreed within 0.13 meV per atom in nine of ten, but about one magnetic run in fifty ended in another state."}, "notes": ["The moments are spins alone, and a site's is that within a sphere whose radius is about 0.4 of its atom's shortest bond.", "A label such as V1 counts that element's sites, in the structure's order.", "A U can give moments to a compound with one d electron that really has none, as it does the metal SrVO₃, and VO₂, whose ions really pair."], "caution": "Some of these results are doubtful; see the notes after them.", "values": {"magnetic_order": "antiferromagnetic", "kind_of_order_is_decided_in_this_method": true, "net_moment_μB_per_formula_unit": 0.0, "site_moments_μB": {"V1": [0.67, -0.67], "V2": [0.14, -0.14], "O1": [0.12, -0.12], "O2": [0.09, -0.09]}, "list_of_orders": [{"order": "the ground state's order (spins opposed in half of the V1–V1 pairs at 5.11 Å, all at 5.23 Å, none at 5.27 Å and all at 5.34 Å)", "energy_meV_per_magnetic_atom": -4.7}, {"order": "spins opposed in all of the V1–V1 pairs at 5.11 Å, all at 5.23 Å, all at 5.27 Å and none at 5.34 Å", "energy_meV_per_magnetic_atom": -3.9}, {"order": "spins opposed in all of the V1–V1 pairs at 5.11 Å, none at 5.23 Å, none at 5.27 Å and all at 5.34 Å", "energy_meV_per_magnetic_atom": -2.3}, {"order": "spins opposed in half of the V1–V1 pairs at 5.11 Å, none at 5.23 Å, all at 5.27 Å and none at 5.34 Å", "energy_meV_per_magnetic_atom": -2.2}, {"order": "parallel spins", "energy_meV_per_magnetic_atom": 0}]}, "structure": {"cell": {"a": 5.11, "b": 5.175, "c": 5.269, "alpha": 60.15, "beta": 88.24, "gamma": 59.7}, "sites": [["V", "1a", 0, 0, 0], ["V", "1a", 0.4961, 0.9881, 0.5217], ["O", "1a", 0.146, 0.0537, 0.2204], ["O", "1a", 0.2335, 0.064, 0.7147], ["O", "1a", 0.7937, 0.9183, 0.7086], ["F", "1a", 0.3146, 0.4781, 0.2035], ["F", "1a", 0.6366, 0.4939, 0.7181], ["F", "1a", 0.7194, 0.8965, 0.2228]], "relaxed_in": "r²SCAN+U (U = 1 eV on V)", "starting_structure": "a calculated one from the Materials Project"}, "ground_state": {"method": "r²SCAN+U", "program": "dft", "energy_above_hull_meV_per_atom": 23}, "notes_on_the_results": {"notes": ["By their coarse meshes of k-points, the list's energies can be several meV off.", "Another structure of this formula, one from the Materials Project in space group P1 too but with its atoms arranged differently, lies 11 meV per atom below the crystal.", "Spins are opposed in half of the V1–V1 pairs at 5.11 Å and in all at 5.17 Å. The spins form alternating (010) layers, 3.7 Å apart.", "This is the lowest state found from nine collinear starts. The list's distances and energies, per magnetic atom, are from rougher runs with fewer k-points, on the structure relaxed from parallel spins. With the full k-points, and relaxed only where that promised a gain, this state lies 4.7 meV per magnetic atom below parallel spins. Relaxing this order promised next to no gain, so its structure is the one to which the parallel start relaxed. The list leaves out further states, from −1.9 up. The atoms that count as magnetic here are half of the V.", "The electrons with a U may settle in several states, and this is the lowest that a search found in this cell."]}}